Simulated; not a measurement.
{"formula": "Mg18Al11", "space_group": "Cm", "property": "plasma frequency and Fermi velocity", "method": {"name": "r²SCAN", "program": "The DFT code and BoltzTraP2 26.3.1", "known_error": "In our tests on 28 metals, its plasma frequencies missed the measured ones by 13% in the median and were mostly too high, most of all in the magnets Fe and FeSn, at 1.7 and 2.6 times the measured."}, "notes": ["BoltzTraP2 interpolated the bands from 16263 irreducible k-points. The sums over the Fermi surface are at 300 K, without spin–orbit coupling. The plasma frequency is Drude's, unscreened. All electrons are taken to have one mean free path λ, which isn't calculated. Correlations that make electrons heavier are left out."], "values": {"plasma_frequency_eV": 4.32, "rms_fermi_velocity_1e5_m_per_s": 6.67, "resistivity_times_mean_free_path_1e-16_ohm_m2": 19.1, "lowest_plasma_frequency_eV": 4.22, "highest_plasma_frequency_eV": 4.41, "resistivity_times_mean_free_path_along_best_axis_1e-16_ohm_m2": 18.5, "resistivity_times_mean_free_path_along_worst_axis_1e-16_ohm_m2": 19.6}, "structure": {"cell": {"a": 10.513, "b": 14.824, "c": 9.092, "beta": 125.17}, "sites": [["Mg", "2a", 0, 0, 0], ["Mg", "2a", 0.0027, 0, 0.3487], ["Mg", "2a", 0.3124, 0, 0.0612], ["Mg", "2a", 0.348, 0, 0.6952], ["Mg", "2a", 0.602, 0, 0.6289], ["Mg", "2a", 0.6325, 0, 0.1656], ["Mg", "4b", 0.0154, 0.3011, 0.6621], ["Mg", "4b", 0.0407, 0.355, 0.3465], ["Mg", "4b", 0.1999, 0.1997, 0.0318], ["Mg", "4b", 0.3309, 0.3269, 0.3492], ["Mg", "4b", 0.3422, 0.3421, 0.7444], ["Mg", "4b", 0.442, 0.1599, 0.9464], ["Al", "2a", 0.8212, 0, 0.5375], ["Al", "4b", 0.0956, 0.0929, 0.7162], ["Al", "4b", 0.1845, 0.1829, 0.5327], ["Al", "4b", 0.2284, 0.4066, 0.9749], ["Al", "4b", 0.2774, 0.0907, 0.348], ["Al", "4b", 0.4997, 0.3173, 0.1615]], "relaxed_in": "r²SCAN", "starting_structure": "a calculated one from the Materials Project"}, "ground_state": {"method": "r²SCAN", "program": "dft", "energy_above_hull_meV_per_atom": 7, "magnetic_order": "none"}, "notes_on_the_results": {"notes": ["The plasma frequency is 4.41 eV at 15° from c, 4.31 along b and 4.22 at 15° from the normal to the bc plane, with a root mean square of 4.32. On their own k-mesh, these sums have 0.32 states per eV and atom at the Fermi level.", "The resistivity times λ is 18.5 × 10⁻¹⁶ Ω m² at 9° from c, 19.1 along b and 19.6 at 9° from the normal to the bc plane, with a harmonic mean of 19.1."]}, "run_times": {"this_property": ["r²SCAN single point with band energies, 30 runs (29 atoms, 90 k-points): from 36 s (bands at 39 k-points) to 5.0 min (bands at 1,251 k-points) on 16 vCPUs (AMD EPYC), summing to 98 min.", "BoltzTraP2, band interpolation and Boltzmann transport, 5 runs (29 atoms, 10 bands): from 5 s (39 irreducible k-points) to 22 s (2,112 irreducible k-points) on 4 vCPUs (Intel Xeon), summing to 48 s.", "BoltzTraP2, band interpolation and Boltzmann transport, 2 runs (29 atoms, 10 bands): 76 s (5,791 irreducible k-points) and 13 min (16,263 irreducible k-points) on 32 vCPUs (AMD EPYC).", "Together these used 34 vCPU-hours."]}}